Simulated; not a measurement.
{"formula": "BiCo(PO4)2", "space_group": "P-3m1", "property": "altermagnetism and spin splitting", "method": {"name": "r²SCAN+U (U = 2.3 eV on Co)", "program": "dft", "known_error": "Its classing of a given order agreed with a second analysis for all 137 antiferromagnets in our tests, so it is as sure as the calculated order and structure."}, "notes": ["These values belong to the calculated collinear order, which may well not be the real one, and another order would have others.", "The values leave out spin–orbit coupling.", "The remaining notes are on the crystal's structure and ground state.", "In our tests on oxides, the gap in r²SCAN with a U missed measured ones by 0.5 eV on average, and was about as often too wide as too narrow.", "r²SCAN+U can choose the wrong magnetic order, or give one to a crystal that really has none."], "structure": {"cell": {"a": 5.119, "c": 6.54}, "sites": [["Bi", "1a", 0, 0, 0], ["Co", "1b", 0, 0, 0.5], ["P", "2d", "1/3", "2/3", 0.23], ["O", "2d", "1/3", "2/3", 0.9971], ["O", "6i", 0.1687, 0.8313, 0.3046]], "relaxed_in": "r²SCAN+U (U = 2.3 eV on Co)", "starting_structure": "a calculated one from the Alexandria database"}, "values": {"is_altermagnet": false, "largest_spin_moment_within_a_sphere_μB": 3.09}, "ground_state": {"method": "r²SCAN+U", "program": "dft", "energy_above_hull_meV_per_atom": 103, "magnetic_order": "antiferromagnetic", "kind_of_order_is_decided_in_this_method": false}, "notes_on_the_results": {"notes": ["In the calculated order, spins are opposed in 2/3 of the Co–Co pairs at 5.12 Å and in none at 6.54 Å. The real crystal's pattern can be another.", "It isn't an altermagnet, since a translation takes one spin's atoms to the other's, which makes the two spins' bands the same at every k-point. None of the orders that were searched is one."]}}